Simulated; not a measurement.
{"fragment": "SiI3", "formula": "SiI3", "face": "tetragonal MoSi₂(110)", "about": "Part of a network of reactions for the thermal atomic layer deposition of MoSi2 on itself. The slab was cut from the crystal at rev-vdW-DF2's lattice (a = 3.215, c = 7.867 Å), and is 6.8 Å thick, with its lowest 50% of atoms held and Mo and Si outermost. In rev-vdW-DF2 its surface energy is 8% above that of the lowest face that was tried, (112), at chemical potentials midway between those of the film's equilibria with its two neighbouring solids. In rev-vdW-DF2's tests of this slab with Cl, CO and an adatom, a finer k-mesh than the energies' moved an energy of adsorption by up to 0.005 eV (0.2%), a wider cell (where the site was the same) by 0.007 eV (0.3%), and more held layers by 0.04 eV (2.1%), where the percentages are of those energies' mean size. The film is taken to be this form of the crystal, though it may grow in another, or be amorphous.", "method": "Plane-wave PAW DFT. rev-vdW-DF2 made the structures and vibrations, from starts that learned potentials proposed, and r²SCAN+rVV10, optB88-vdW and RPBE are single points on those structures. optB88-vdW is close kin to rev-vdW-DF2, so their agreement shows little, and RPBE has no dispersion, so it binds large fragments too weakly. A star marks what is adsorbed. Each fragment is alone in its cell on a clean face, where a film that grows is crowded and rough. Energies are electronic, with no zero-point energy unless they say so. The slab is Mo28Si56, with its lowest 42 atoms held, in a cell of 1.25 nm² by 25 Å, with a dipole correction. Its k-mesh is 2×2 shifted for structures and 3×3 for energies, which are extrapolated from a Gaussian smearing of 0.2 eV. Each energy had a search for lower electronic states. rev-vdW-DF2's also tested for a magnet, and the other methods have spin only where it found one. Free molecules and solids were relaxed in rev-vdW-DF2 too, in cells and meshes of their own, and each method has one cutoff for them and the slab. Atoms count as bonded within 1.22 times the sum of their covalent radii plus 0.1 Å, and hollows of different stacking aren't told apart. Wavenumbers are with the slab held still, so by the reduced mass the stretch of a bond to one of its atoms is too low, by up to about half where that atom is much the lighter.", "search": "The learned potential PET-MAD relaxed 112 starts, which were made by docking it at random sites. It then tried 64 changes to the lowest. Another learned potential relaxed 144 more starts. DFT relaxed 4 of the proposed structures.", "known_errors": ["Against 9 binding energies of H, O and small molecules on Ru, Rh and Ir, derived from measurements, the mean absolute error was 0.33 eV (29% of the mean size) in rev-vdW-DF2, 0.49 (43%) in r²SCAN+rVV10, 0.33 (29%) in optB88-vdW and 0.29 (25%) in RPBE. In rev-vdW-DF2, all of them were too strong. RPBE's error is mostly that of NH₃ and two alkanes, which it binds too weakly or not at all. In rev-vdW-DF2, 7 differences between them of over 0.2 eV (0.61 on average) were 25% off, and 100% had the right sign. So rev-vdW-DF2 missed our pass mark (0.2 eV and 25%, with differences under 50% off and 85% right in sign). Trends between faces are barely tested. No measured case had a halogen, a precursor or a large ligand, or was on Mo or a compound.", "A random 75 early fragments were searched again, about three times as hard and from another seed. In rev-vdW-DF2 that found a state over 0.1 eV lower (3% of a mean formation energy) in 6 of them, by at most 0.8 eV. The larger ones among them had had about 50 to 65 starts on PET-MAD, where later ones have 112."], "first_starts_that_became_something_else_on_PET-MAD": {"SiI2* + I*": 18, "SiI* + 2 I*": 10}, "formation_energy_eV": {"reaction": "3 HI(g) + SiH4(g) → SiI3* + 3.5 H2(g)", "rev-vdW-DF2": -4.96, "r²SCAN+rVV10": -4.91, "optB88-vdW": -4.96, "RPBE": -3.35, "range": "1.61 eV, 35% of their mean size (0.05 eV without RPBE)", "signs": "agree"}, "in_rev-vdW-DF2": {"bonded": "I to 1 Mo (×2); Si to 1 Mo and 1 Si", "bonds_to_the_slab_Å": {"I1–Mo(s)": [2.86], "Si2–Mo(s)": [2.47], "Si2–Si(s)": [2.83], "I4–Mo(s)": [2.86]}, "own_bonds_Å": {"I1–Si2": 2.81, "Si2–I3": 2.5, "Si2–I4": 2.87}, "bader_charge_e": -0.5, "bader_charges_e": {"I1": -0.33, "Si2": 0.6, "I3": -0.43, "I4": -0.34}, "work_function_eV": {"clean": 4.45, "with_it": 4.84}, "d_band_centre_of_the_bonded_atoms_when_clean_eV": -0.11, "largest_move_of_a_slab_atom_Å": 0.17, "wavenumbers_cm-1": "26 32 36 53 69 82 92 104 106 153 202 372", "poses_and_their_eV_above_it_on_the_structures_mesh": [["I to 1 Mo (×2); Si to 1 Mo and 1 Si", 0.0], ["I to 1 Mo (×3); Si to 1 Si", 0.18], ["I to 1 Mo (×3); Si to 1 Mo and 1 Si", 0.19]], "structure_Å": "I1 0.00 0.00 2.68; Si2 -0.16 2.76 2.21; I3 0.52 3.57 4.48; I4 -2.97 2.49 2.69; Mo(s) -0.34 -0.75 -0.05; Si(s) -1.25 1.65 -0.15; Mo(s) 0.44 3.59 -0.04; Mo(s) -3.75 2.20 -0.05"}, "run_times": ["a search for a fragment's poses with the learned potential PET-MAD (88 atoms): 476 s on 16 vCPUs (Intel Xeon).", "relaxations with a learned potential, and not DFT (88 atoms): 14 s on one shared H100.", "rev-vdW-DF2 relaxation of a slab, 5 runs (84 to 88 atoms): 23 to 136 s each on 16 vCPUs (AMD EPYC, Intel Xeon).", "rev-vdW-DF2 single point on a slab, with a search for lower electronic states, 3 runs (84 to 88 atoms): 23 to 313 s each on 16 vCPUs (AMD EPYC).", "r²SCAN+rVV10 single point on a slab, with a search for lower electronic states, 2 runs (84 to 88 atoms): 89 to 117 s each on 16 vCPUs (AMD EPYC).", "optB88-vdW single point on a slab, with a search for lower electronic states, 2 runs (84 to 88 atoms): 34 to 167 s each on 16 vCPUs (AMD EPYC, Intel Xeon).", "RPBE single point on a slab, with a search for lower electronic states, 2 runs (84 to 88 atoms): 29 to 37 s each on 16 vCPUs (AMD EPYC).", "rev-vdW-DF2 force constants of an adsorbate by finite differences in the DFT code (88 atoms): 784 s on 16 vCPUs (Intel Xeon)."]}